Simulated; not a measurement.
{"formula": "K4NiBr6", "space_group": "R-3c", "property": "relaxed structure and formation energy", "method": {"name": "r²SCAN+U+rVV10 (U = 2.4 eV on Ni)", "program": "dft", "known_error": "On oxides and halides with a U in our tests, it missed measured formation enthalpies by 0.03 eV per atom and volumes by 2% on average. Its competing phases and elements may have used any of our builds. Put on one zero, their energies agreed within 0.13 meV per atom in nine of ten, but about one magnetic run in fifty ended in another state."}, "notes": ["A learned potential took the relaxation's first steps, and DFT finished it. No distortion of lower symmetry was looked for, except any that an order of spins or orbitals brings, so the crystal may be unstable against one.", "The hull is built from a list of measured and predicted phases of these elements, in the same method. Most of those were relaxed by a learned potential and then loosely by DFT, which in a few left the potential's cell as it was.", "The energies of the metals with a U, and of O₂, F₂ and Cl₂, each have a shift that is fitted to measured formation enthalpies.", "A label such as K1 counts that element's sites, in the structure's order.", "The formation energy is relative to bcc K, Ni's fitted energy and solid Br₂.", "Our list of phases has no other structure of this formula, so none was compared.", "In our tests on five chlorides and bromides, the gap in r²SCAN with a U was up to 1.5 eV too narrow.", "r²SCAN+U+rVV10 can choose the wrong magnetic order, or give one to a crystal that really has none."], "caution": "Some of these results are doubtful; see the notes after them.", "structure": {"cell": {"a": 12.359, "c": 15.368}, "sites": [["K", "6a", 0, 0, 0.25], ["K", "18e", 0.3774, 0, 0.25], ["Ni", "6b", 0, 0, 0], ["Br", "36f", 0.0311, 0.1865, 0.4021]], "relaxed_in": "r²SCAN+U+rVV10 (U = 2.4 eV on Ni)", "before_relaxation": {"source": "a guess, made by putting other elements into another crystal's structure, and relaxing or resizing it with learned potentials", "space_group": "R-3c", "cell": {"a": 12.531, "c": 15.466}, "sites": [["K", "6a", 0, 0, 0.25], ["K", "18e", 0.3795, 0, 0.25], ["Ni", "6b", 0, 0, 0], ["Br", "36f", 0.0298, 0.1845, 0.4029]]}}, "values": {"formation_energy_eV_per_atom": -1.611, "energy_above_hull_meV_per_atom": 10, "band_gap_eV": 2.77, "gap_is_direct": false, "least_direct_gap_eV": 3.02, "density_g_per_cm3": 3.4, "volume_Å3_per_atom": 30.8, "magnetic_order": "ferromagnetic", "kind_of_order_is_decided_in_this_method": false, "net_moment_μB_per_formula_unit": 2.0, "dimensions_of_bonding": 3, "is_polar": false, "nearest_neighbours_Å": {"Ni–Br": 2.62, "K–Br": 3.17}, "neighbours": {"K1": "6 Br at 3.17 Å [distorted KBr₆ trigonal prism]", "K2": "8 Br at 3.28 to 3.48 Å", "Ni": "6 Br at 2.62 Å [NiBr₆ octahedron]", "Br": "1 Ni at 2.62 Å and 5 K at 3.17 to 3.48 Å"}, "shortest_distances_of_other_pairs_Å": {"K–Ni": 3.84}, "lowest_mixture_of_other_formulas": [{"formula": "KBr", "space_group": "Fm-3m", "share_of_atoms": 0.727, "formation_energy_eV_per_atom": -1.979, "structure_is_from": "the Materials Project"}, {"formula": "NiBr2", "space_group": "R-3m", "share_of_atoms": 0.273, "formation_energy_eV_per_atom": -0.666, "structure_is_from": "the Materials Project"}], "energy_above_that_mixture_meV_per_atom": 10}, "notes_on_the_results": {"notes": ["Another state ties with parallel spins, which are shown by convention.", "The relaxed crystal is itself among the listed phases, one built by analogy with a form of K₄MnBr₆.", "The magnetic order is undecided, since the lowest states are too close to rank with confidence. The spins lie 7.6 Å or more apart and hardly couple, so they would be paramagnetic at all but the lowest temperatures.", "The gap depends on the order: in r²SCAN+U+rVV10 and on the same k-points, another state, with opposed spins and no net moment, has a gap that is 0.08 eV wider.", "Occupations of the d shells' natural orbitals, out of 1 for each spin, with U = 2.4 eV on Ni: Ni, majority 1.00 × 5 and minority 1.00 × 3, 0.18 × 2.", "The band gap runs from the top of the valence bands at the zone-boundary point k = (0, 0.5, 1) in the majority spin to the bottom of the conduction bands at Γ in the other. The least direct gap within one spin lies at Γ. Here k is in the reciprocal axes of the conventional cell."]}, "run_times": {"relaxation_and_ground_state": ["The learned potential PET-OMat, first guess at the structure, which DFT may not use (22 atoms): 8 s on 4 vCPUs (Intel Xeon).", "r²SCAN+U+rVV10 single point, 9 runs (spin-polarised): from 9 s (22 atoms, 3×3×3 k-mesh) to 95 s (44 atoms, 40 k-points) on 16 vCPUs (Intel Xeon), summing to 4.3 min.", "r²SCAN+U+rVV10 single point, 2 runs (22 atoms, light settings): 26 s (3×3×3 k-mesh) and 38 s (16 k-points, spin-polarised) on 4 vCPUs (Intel Xeon).", "r²SCAN+U+rVV10 relaxation (22 atoms, 3×3×3 k-mesh, spin-polarised, 5 steps): 22 s on 16 vCPUs (Intel Xeon).", "r²SCAN+U+rVV10 single point with band energies, 2 runs (22 atoms, 80 k-points, spin-polarised): 26 s (bands at 10 k-points) and 36 s (bands at 28 k-points) on 16 vCPUs (Intel Xeon).", "Together these used 96 vCPU-minutes."]}}